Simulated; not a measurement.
{"formula": "WCoNi2", "space_group": "I-4m2", "property": "electric field gradients and quadrupole couplings", "method": {"name": "r²SCAN", "program": "our DFT code", "known_error": "In our tests on 74 crystals, none a known magnet or with a U, 83 quadrupole couplings lay typically 10% from the measured ones, but small ones can be far off, and in four salts with nearly degenerate d orbitals Fe's Mössbauer splittings were mostly 1.6 to 3 times too large."}, "notes": ["The gradients are for atoms at rest. Vzz is the tensor's principal value of largest size. A coupling is the size of eQVzz/h, for the isotope's tabulated quadrupole moment Q (Stone, IAEA, INDC(NDS)-0833, 2021). A site's number counts its element's sites in the structure's order.", "Spin–orbit coupling is left out, which can move the gradients at and beside W. In our tests it moved some heavy elements' by next to nothing, and Bi's in Bi₂Se₃ by over half.", "We haven't compared a gradient at W with measurement, so the known error doesn't cover it.", "The gradients are those of the magnetic state, whose order, uneven filling of the orbitals or slight distortion can give a site a gradient or an asymmetry that the structure's symmetry forbids. Where it makes a site's atoms differ, the largest is given. An NQR line leaves out the hyperfine field of that order, which would split it.", "The remaining notes are on the crystal's structure and ground state.", "r²SCAN puts the magnetic metals Cr, Fe and Co too low in energy beside many of their compounds, so one that has been made can seem unstable, most of all where that element is among its competing phases.", "r²SCAN can give a metal moments that are too large, or that the real one lacks, and can choose the wrong order."], "caution": "Some of these results are doubtful; see the notes after them.", "structure": {"cell": {"a": 3.594, "c": 7.171}, "sites": [["W", "2a", 0, 0, 0], ["Co", "2c", 0, 0.5, 0.25], ["Ni", "2b", 0, 0, 0.5], ["Ni", "2d", 0, 0.5, 0.75]], "relaxed_in": "r²SCAN", "starting_structure": "a calculated one from the Alexandria database"}, "values": {"sites": {"W": {"Vzz_1e21_V_per_m2": 3.26, "asymmetry": 0.0}, "Co": {"Vzz_1e21_V_per_m2": -1.79, "asymmetry": 0.0, "Vzz_axis": "along c", "isotope": "59Co", "quadrupole_coupling_size_MHz": 18.1, "highest_NQR_line_MHz": 3.89}, "Ni1": {"Vzz_1e21_V_per_m2": -2.18, "asymmetry": 0.0, "isotope": "61Ni", "quadrupole_coupling_size_MHz": 8.52, "highest_NQR_line_MHz": 4.26}, "Ni2": {"Vzz_1e21_V_per_m2": -1.31, "asymmetry": 0.0, "isotope": "61Ni", "quadrupole_coupling_size_MHz": 5.14, "highest_NQR_line_MHz": 2.57}}}, "ground_state": {"method": "r²SCAN", "program": "our DFT code", "energy_above_hull_meV_per_atom": 61, "magnetic_order": "antiferromagnetic"}, "notes_on_the_results": {"notes": ["By Löwdin's projections, Co's d orbitals hold 7.84 electrons, and dxy + dx²−y² − (dxz + dyz)/2 − dz² is −0.01, with z along the axis of Vzz. These counts move charge from anions to cations, so they compare only between sites with like neighbours, and to about 0.03 electron. A positive imbalance makes Vzz more positive, but uneven p orbitals, which aren't counted, often outweigh it.", "The gradient at Ni1 and Ni2 is less sure than the known error says. In our repeats of gradients over 0.3 × 10²¹ V/m² that passed our other checks, our DFT code's and VASP's sizes differed by over a quarter at 17 of 48 sites of Ni and 12 of 44 of Ir, against 4% of all others.", "At W, Ni1 and Ni2, a coarser mesh of k-points may change the gradient by up to a quarter, or by 0.04 × 10²¹ V/m² where it is small."]}, "run_times": {"this_property": ["Our DFT code, r²SCAN single point with electric field gradients, 2 runs (8 atoms, spin-polarised): 1.8 min (1,944 k-points) and 2.9 min (4,096 k-points) on 16 vCPUs (AMD EPYC).", "Our DFT code, r²SCAN single point (8 atoms, 968 k-points, spin-polarised): 4.1 min on 4 vCPUs (AMD EPYC).", "Together these used 92 vCPU-minutes."]}}